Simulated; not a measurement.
{"what": "One Xe atom of 14.3 eV hits bare Pt(111), at 45° from the normal, as an ion from a plasma would", "aimed_at": "point 1 of an evenly scattered sequence, travelling at 198° from the x axis", "series": "Other records change one of the energy, the projectile, the angle, the aim and the surface.", "method": "Born–Oppenheimer dynamics on r²SCAN forces from plane-wave PAW DFT in VASP, at a cutoff of 400 eV, with the PAW files Pt and Xe_GW, the Γ point, Gaussian smearing of 0.2 eV and no dipole correction. Our script moved the atoms by velocity Verlet, with a varying time step. The slab was relaxed in r²SCAN, to forces of 0.02 eV/Å, and starts at rest, with no thermal or zero-point motion. The Xe arrives as a neutral atom with 14.3 eV far from the surface, and stands for an ion that has been neutralised on its way in. The atoms at the slab's back are on weak springs, with friction and a mass of at least 16 daltons, so that they take up the shock as a deep solid would. Atoms over 5.5 Å to the side of the first contact have a weaker friction, which takes up what would have spread sideways, unless the projectile has touched them or they're off their sites. Spin-polarised states are tried as atoms come loose, but only for H and for those with two or more unpaired electrons when free, and not always for fast ones, which can be taken out from 1 Å beyond a bond's length. If a trial's state is lower, and the atom or group that gains the moment is loose, that gets the difference back as motion, having been pulled back by too high a state. Otherwise the difference is lost. Whatever comes clear of the slab is taken out of the cell, and its energy is corrected for the rest of its way by calculating it and the slab apart. The run ends 60 fs after the last atom had 1 eV or was on its way out, or at a limit of time or steps. It goes on for up to 510 fs after the hardest collision while a halogen, or a projectile heavier than He, is driven in and most of the energy is potential, since it may then rebound. If a bond has changed, an atom other than H is over 2 Å from its place, or the slab has gained or lost an atom, it's then relaxed with its back held, which is a sudden quench.", "surface": "The slab was cut from the bulk crystal, with 5 atomic layers. The lowest 2 are held at the bulk's places. For this impact it was repeated sideways, to 2.33 times the area. The cell is Pt₁₄₀, over 187 Å², and 9.0 Å thick. Here only 28 atoms count as its back, and the rest are free.", "known_errors": "This is one trajectory, and no yield or mean. The first collision changes smoothly with the aim and the energy, but what leaves and what damage stays can change wholly with a shift of a few tenths of an Å, as a real surface's vibrations would bring. The surface is undamaged, where one under a plasma is soon disordered. The electrons stay in their ground state, so an ion's neutralisation energy and any heating of the electrons are left out. The usual cells' sizes and frictions were tested with the learned potential NEP89 and a ZBL repulsion, on 780 impacts of Ar at 25 to 75 eV on 13 surfaces, against cells of about 800 to 1,500 atoms, which for the amorphous ones were wider but no deeper. The projectile's fate was the same in 97%, and the energy that it kept differed by a mean 0.4% of the impact's. Where either cell lost an atom off its top, both lost as many in about 70%. The counts of broken bonds differed by 28% of their mean. In r²SCAN this method passed our check against measured scattering and trapping of noble gases on Pt and W, which doesn't test damage or sputtering. For Xe of 4 to 14 eV on Pt(111), the 89 of 96 trajectories that left at the measured angles lost a mean 47% of their energy, against 53% measured at 800 K (Rettner, Barker and Bethune, Phys. Rev. Lett. 67, 2183 (1991), read off a later replot). Their mean error was 11% of the loss, and 34% of its larger changes, of which 94% had the right sign. That met the mark that we had set beforehand. Of He atoms of 8, 15 and 25 eV on W(100), in a narrower cell of 64 atoms with the c(2×2) reconstruction, 0 of 32, 4 of 32, 9 of 32 weren't reflected, which a thin slab and a short run overstate, against 1%, 6%, 20% measured (van Gorkum and Kornelsen, Radiat. Eff. 52, 25 (1980)). That met the mark that we had set beforehand.", "depths": "Depths count down from the host's top, which is the highest atom of its own elements in the slab at rest, outside any loose molecule, and are negative above that. Bonds are judged by distance.", "first_atoms_near_the_line_of_flight_in_r²SCAN": [{"atom": "Pt", "depth_Å": 0.0, "off_the_line_by_Å": 0.89, "bonded_to": "9 Pt", "its_shortest_bond_Å": 2.77, "Bader_charge_e": -0.05}, {"atom": "Pt", "depth_Å": 0.0, "off_the_line_by_Å": 1.11, "bonded_to": "9 Pt", "its_shortest_bond_Å": 2.77, "Bader_charge_e": -0.05}, {"atom": "Pt", "depth_Å": 2.33, "off_the_line_by_Å": 1.89, "bonded_to": "12 Pt", "its_shortest_bond_Å": 2.77, "Bader_charge_e": 0.04}, {"atom": "Pt", "depth_Å": 2.33, "off_the_line_by_Å": 1.25, "bonded_to": "12 Pt", "its_shortest_bond_Å": 2.77, "Bader_charge_e": 0.04}], "outcome_in_r²SCAN": "The Xe is reflected, and keeps 6.41 eV (44.8% of its energy). Nothing else leaves within 309 fs. No bond is left broken or new.", "the_trajectory_in_r²SCAN": {"fs": 309, "steps": 79, "the_projectile's_greatest_depth_Å": -1.77, "its_closest_approaches_Å": {"Pt": 1.95}, "what_came_clear": [{"what": "Xe", "through": "the top", "clear_after_fs": 250, "kinetic_energy_far_away_eV": 6.41, "degrees_from_the_normal": 52, "turned_by_degrees": 84, "cost_of_the_rest_of_its_way_when_taken_out_eV": 0.04}], "greatest_kinetic_energy_of_one_of_the_slab's_atoms_eV": {"Pt": {"in_the_trajectory": 6.02, "from_a_head-on_collision_of_two_free_atoms": 13.75}}, "where_the_energy_is_at_the_end_eV": {"the_motion_of_all_that_left": 6.41, "the_motion_of_all_that_stayed": 2.86, "potential_energy": 3.03, "taken_up_by_friction": 2.0, "lost_by_the_total's_error": -0.01}, "some_steps": {"columns": ["fs", "the projectile's depth, Å", "its kinetic energy, eV", "its nearest atom, Å", "the slab's kinetic energy, eV", "the potential energy, eV"], "rows": [[1.3, -4.33, 14.36, "Pt 4.42", 0.0, -0.06], [16.5, -3.84, 14.4, "Pt 3.92", 0.0, -0.1], [30.6, -3.37, 14.42, "Pt 3.51", 0.0, -0.12], [44.8, -2.91, 14.3, "Pt 3.18", 0.0, 0.0], [59.0, -2.46, 13.84, "Pt 2.76", 0.01, 0.45], [73.7, -2.02, 11.57, "Pt 2.18", 0.1, 2.61], [87.8, -1.78, 4.95, "Pt 1.95", 2.63, 6.78], [95.7, -1.8, 4.66, "Pt 2.10", 5.48, 4.1], [140.4, -2.53, 6.41, "Pt 3.18", 4.09, 3.79], [182.4, -3.35, 6.55, "Pt 3.53", 3.05, 4.65], [203.4, -3.76, 6.52, "Pt 3.85", 3.45, 4.19], [245.5, -4.57, 6.46, "Pt 4.74", 2.52, 4.46], [291.2, null, null, null, 2.47, 3.67]]}}, "the_hardest_collision": {"about": "The step with the greatest force on the projectile, before anything had left. Its potential energy counts from the slab at rest and the projectile far away, and is a single point in each method on r²SCAN's structures. ", "fs": 87.8, "depth_Å": -1.78, "nearest_atom": "Pt", "distance_Å": 1.95, "r²SCAN_force_eV_per_Å": 28.3, "the_projectile's_kinetic_energy_eV": 4.95, "potential_energy_eV": {"r²SCAN": 6.78, "r²SCAN+rVV10": 6.45, "PBEsol": 6.18, "RPBE": 7.71}, "the_methods'_spread": "1.53 eV, which is 11% of the impact's energy"}, "starting_structure": {"about": "36 atoms at and beneath the first contact, relaxed in r²SCAN. All places are in Cartesian Å, with x and y from the aim, and z from the host's top. The line of flight crosses x = y = 0 at z = 2.00.", "cell": [[14.422, 2.776, 0.0], [-9.615, 11.102, 0.0], [0.0, 0.0, 23.0]], "atoms": ["Pt -0.79 -0.05 0.00", "Pt 1.61 -1.44 0.00", "Pt -0.79 2.73 0.00", "Pt 4.02 2.73 0.00", "Pt -3.20 1.34 0.00", "Pt 4.02 -2.82 0.00", "Pt 1.61 -4.21 0.00", "Pt 6.42 1.34 0.00", "Pt -3.20 4.12 0.00", "Pt 1.61 1.34 0.00", "Pt 4.02 -0.05 0.00", "Pt -0.79 -2.82 0.00", "Pt 1.61 4.12 0.00", "Pt -3.19 -1.44 0.00", "Pt -0.79 5.50 0.00", "Pt 6.42 -1.43 0.00", "Pt 0.81 -0.04 -2.33", "Pt 0.81 2.73 -2.33", "Pt 3.22 1.34 -2.33", "Pt -1.59 1.34 -2.33", "Pt 3.22 -1.43 -2.33", "Pt -1.59 -1.43 -2.33", "Pt 0.81 -2.82 -2.33", "Pt 3.22 4.12 -2.33", "Pt -1.59 4.12 -2.33", "Pt 5.62 -0.04 -2.33", "Pt -3.99 -0.05 -2.33", "Pt 3.22 -4.21 -2.33", "Pt -1.59 -4.21 -2.33", "Pt 0.81 5.51 -2.33", "Pt 0.01 1.35 -4.62", "Pt 2.42 -0.04 -4.62", "Pt 0.01 -1.43 -4.62", "Pt 2.41 2.73 -4.62", "Pt -2.39 -0.04 -4.62", "Pt 2.42 -2.82 -4.62"]}, "run_times": ["r²SCAN relaxation in VASP (140 atoms): 4,048 s on 32 vCPUs (AMD EPYC).", "single points of a free atom or molecule in VASP, in several spin states (r²SCAN) (1 atoms): 139 s on 16 vCPUs (AMD EPYC).", "a leg of a r²SCAN trajectory in VASP, 2 runs (141 atoms): 2,016 to 12,873 s each on 32 vCPUs (AMD EPYC).", "single points in VASP (r²SCAN, r²SCAN+rVV10, PBEsol, RPBE), 2 runs (140 to 141 atoms): 1,139 to 1,561 s each on 32 vCPUs (Intel Xeon).", "single points of a free atom or molecule in VASP, in several spin states (r²SCAN, r²SCAN+rVV10, PBEsol, RPBE) (1 atoms): 111 s on 16 vCPUs (AMD EPYC).", "r²SCAN single point in VASP, with Bader's charges by critic2 (140 atoms): 1,088 s on 32 vCPUs (Intel Xeon)."]}